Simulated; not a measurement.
{"formula": "Ba4IrO6", "space_group": "R-3c", "property": "lattice thermal conductivity", "of": {"temperature_K": 600}, "method": {"name": "the phonons' Boltzmann equation with three-phonon, four-phonon and isotope scattering but none by spins, and wave-like tunnelling between branches, on forces from r²SCAN", "program": "The DFT code, phono3py 4.13 and FourPhonon 1.3, with our own scripts for the force constants", "known_error": "Our test against measurement left out runs that failed such a check."}, "notes": ["The crystal is taken as perfectly ordered, and any mixing of its elements on one kind of site, as in a solid solution, would usually lower the conductivity, and greatly if their masses differ widely.", "An element's sites are numbered in the order in which the structure lists them.", "Wavevectors q are in the reciprocal axes of the conventional cell.", "The values leave out spin–orbit coupling.", "The remaining notes are on the crystal's structure and ground state.", "The magnetic orders were compared without spin–orbit coupling, which is strong on Ir, and can change which is lowest.", "r²SCAN can choose the wrong magnetic order, or give one to a crystal that really has none."], "caution": "Some of these results are doubtful; see the notes after them.", "structure": {"cell": {"a": 10.257, "c": 12.625}, "sites": [["Ba", "6a", 0, 0, 0.25], ["Ba", "18e", 0.3674, 0, 0.25], ["Ir", "6b", 0, 0, 0], ["O", "36f", 0.0219, 0.1764, 0.4065]], "relaxed_in": "r²SCAN", "starting_structure": "a calculated one from the Materials Project"}, "values": {"conductivity_W_per_m_K": null}, "ground_state": {"method": "r²SCAN", "program": "dft", "energy_above_hull_meV_per_atom": 0, "magnetic_order": "antiferromagnetic"}, "notes_on_the_results": {"notes": ["The conductivity isn't settled, since the fitted force constants miss the cubic forces by 40.6%, where the limit is 25%. That is a failure of the fit, which in a magnet or a metal can come of the electrons changing their state as the atoms move.", "Its phonons' widths are on average 12.7% of their frequencies, where we trust this perturbation theory only up to 8%. The solution itself came to 1.08 W/(m K), as a mean over directions. That and the figures below may be far off, and count as no values. In our tests, crystals that were too anharmonic mostly came out at 0.4 to 0.9 times their measured conductivities, but CuI at 4 times. The force constants were fitted to the forces in 30 randomly displaced supercells, with Born charges found by perturbation theory with PBEsol+U, on the crystal as relaxed in that, with a U of 2.5 eV on Ir.", "By direction, the solution came to 1.00 W/(m K) in the plane of a and b, and 1.23 along c.", "The forces are those of the antiferromagnetic state that was calculated, at 0 K. Its spins then have less symmetry than the crystal, so the fit averages the force constants over their domains, and misses the harmonic forces by 1.7%. Heat that the spins carry is left out, and so is their scattering of phonons. That scattering would lower the lattice's part, above all where the spins are disordered. In our test at 300 K, MnF₂, MnO and MnTe, and NiO and Fe₂O₃ with a U, came out at 0.7 to 1.4 times their measured conductivities, but Cr₂O₃ at 3.4 times.", "The heat capacity is 2.30 MJ/(m³ K). In displacements as large as classical thermal motion's, the cubic forces are 25% of the harmonic ones. The strongest bonds set that figure, which says little of a loosely held atom. Over all the modes, most of which carry little heat, the phonons' widths are on average 12.7% of their frequencies. Four-phonon collisions make 15% of the scattering of those that carry the heat.", "Half of the heat is carried by phonons below 52 cm⁻¹, and nine tenths below 170, in a spectrum that reaches 519. Half is carried by free paths of over 3.1 nm, in modes that hold 1.7% of the heat capacity. Half is carried by phonons that are faster than 1.9 km/s, and half by those that live longer than 1.9 ps. These medians follow whichever modes still carry the heat, so more scattering can raise them.", "By frequency, in steps of 50 cm⁻¹ from zero, the shares of the heat are 47, 28, 11, 5, 1, 1, 2 and 1%, with 4% above 400. By branch, counted from the lowest at each wavevector, the first 6 carry 14, 20, 20, 3, 5 and 2%, and the other 60 together 37%.", "These are the 8 modes with the largest shares of the heat on this mesh of 375 wavevectors, each with its number of equivalent wavevectors, its frequency, speed and lifetime, and their joint share: branch 3 at q = (1/5, 0, 0), ×6, 30 cm⁻¹, 3.9 km/s, 5.2 ps, 5.1%; branch 3 at q = (0, 0, 1/5), ×2, 25 cm⁻¹, 4.7 km/s, 13 ps, 4.3%; branch 2 at q = (1/5, 0, 1/5), ×6, 23 cm⁻¹, 2.4 km/s, 10 ps, 3.0%; branch 3 at q = (0, 1/5, 1/5), ×6, 37 cm⁻¹, 3.8 km/s, 3.6 ps, 2.7%; branch 3 at q = (1/5, 0, 1/5), ×6, 37 cm⁻¹, 3.9 km/s, 2.7 ps, 2.1%; branch 2 at q = (1/5, 0, 0), ×6, 16 cm⁻¹, 2.3 km/s, 5.5 ps, 1.9%; branch 3 at q = (1/5, 1/5, 0), ×6, 51 cm⁻¹, 3.6 km/s, 2.6 ps, 1.5%; branch 1 at q = (1/5, 0, 0), ×6, 12 cm⁻¹, 1.8 km/s, 6.6 ps, 1.4%. The modes nearest Γ also stand for the longer waves that the mesh misses, so their shares, and those of the lowest frequencies, depend on the mesh.", "It would be 9% higher without four-phonon scattering, the same with one isotope of each element, and the same by relaxation times, which treat every collision as resisting the flow. Tunnelling between modes gives 50% of it, or 0.54 W/(m K), which is left out of the shares of the heat above. Our own correction for the longest sound waves, which phono3py's mesh samples poorly, gives 5% of the conductivity. In grains of 100 nm, whose walls scatter every phonon, it is 1.03 W/(m K), or 95% as much. Of the heat in those grains, tunnelling aside, half is carried below 57 cm⁻¹ and nine tenths below 180, and the lowest three branches carry 50%. With the bulk crystal's tunnelling, the conductivity within such a grain is 0.97 W/(m K) along a, 0.97 along b and 1.16 along c. Tunnelling isn't calculated again for the mean values without four-phonon scattering, with one isotope of each element and in grains, but is held at 0.54 W/(m K).", "By the fitted force constants, the lowest optical mode at Γ is 54 cm⁻¹, with 93% of its kinetic energy on Ba (64% on Ba1 and 29% on Ba2); and the lowest mode of the waves that double the cell, at q = (1/2, 0, 1/2), is 40 cm⁻¹, moving the atoms mostly perpendicular to c, with 80% of its kinetic energy on Ba (53% on Ba2 and 26% on Ba1) and 13% on Ir. Under 40 cm⁻¹ the fit can be off by tens of cm⁻¹, and can hide a weak instability.", "At 600 K its phonons are strongly damped. Heat then also shifts their frequencies, which is left out, and can change the value by a third or more.", "A separate calculation of its harmonic spectrum, by frozen waves, found no imaginary mode at its own wavevectors.", "The remaining notes are on the crystal's structure and ground state.", "A distortion to a lower symmetry strains the crystal by up to 0.7% and shifts atoms by up to 0.04 Å, which is averaged out in the structure that is given.", "The ground state's band edges weren't searched for again with spin–orbit coupling, so its gap with that may be too wide.", "Without a U, the gap in r²SCAN of a compound with moments on an open d shell can be several times too narrow."]}, "run_times": {"this_property": ["Drawing of randomly displaced supercells: 3 s on 4 vCPUs (AMD EPYC).", "r²SCAN single point, 22 runs (spin-polarised): from 7.2 min (220 atoms, 2×2×2 k-mesh) to 67 min (220 atoms, 18 k-points) on 32 vCPUs, summing to 5.7 h.", "r²SCAN single point, 14 runs (spin-polarised): from 5.9 min (176 atoms, 6 k-points) to 9.6 min (132 atoms, 16 k-points) on 16 vCPUs (AMD EPYC), summing to 1.9 h.", "PBEsol+U single point, 7 runs (44 atoms, spin-polarised): from 16 s (16 k-points) to 40 s (64 k-points) on 16 vCPUs (AMD EPYC), summing to 2.8 min.", "PBEsol+U search for the lowest filling of the orbitals (44 atoms, 4 k-points, spin-polarised, light settings): 5.9 min on 4 vCPUs (Intel Xeon).", "PBEsol+U relaxation (44 atoms, 24 k-points, spin-polarised, 7 steps): 33 s on 16 vCPUs (AMD EPYC).", "PBEsol+U single point with band energies, 2 runs (44 atoms, 54 k-points, spin-polarised): 46 s (bands at 10 k-points) and 94 s (bands at 74 k-points) on 16 vCPUs (AMD EPYC).", "PBEsol+U DFPT permittivity and Born charges with their ground state (44 atoms, 54 k-points, 96-point k-mesh for the field's response in a reduced basis, spin-polarised): 28 min on 32 vCPUs (Intel Xeon).", "phono3py and FourPhonon, phonon Boltzmann transport with three-phonon scattering and randomly sampled four-phonon processes, after a fit of force constants to given forces (22 atoms, 375 three-phonon q-points): 4.7 min on 16 vCPUs (Intel Xeon).", "Together these used 232 vCPU-hours."]}}